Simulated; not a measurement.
{"formula": "Zn4Te3Se", "space_group": "P-43m", "property": "point defect", "of": {"defect": "Se vacancy"}, "method": {"name": "HSE06 supercell at one k-point, with the atoms held where r²SCAN+rVV10 left them after a search in PBEsol, and corrected for its size", "program": "VASP 6.6.1, with our DFT code for the band gap and the permittivities, and pydefect 0.10.1 for the correction", "known_error": "Seven anion vacancies' levels were 0.5 eV from measured ones on average."}, "notes": ["Charges from +2 to 0 were calculated, in a supercell of 48 atoms whose images lie 10.3 Å apart. There, at one mean-value k-point, away from Γ, VASP relaxed seven defect structures with PBEsol, and then, with r²SCAN+rVV10, the best at each charge that the defect held. A relaxation stops, often at its first step in the second functional, once it is predicted to gain under 4 meV more in the first or 8 meV in the second, and that gain is counted. One that runs out of steps may have up to 50 meV left. The size correction (after Kumagai and Oba) uses a static permittivity of 10.2.", "The remaining notes are on the crystal's structure and ground state.", "The gap in r²SCAN+rVV10 is typically 20 to 30% too narrow, by our tests.", "With spin–orbit coupling a gap in r²SCAN+rVV10 is usually too narrow, so it needn't be nearer the real one than the gap without."], "caution": "Some of these results are doubtful; see the notes after them.", "values": {"host_band_gap_eV": 2.08, "stable_charges": null, "transition_levels": [{"charges": "+2/0", "above_valence_band_eV": 1.1, "below_conduction_band_eV": 0.98}]}, "structure": {"cell": {"a": 5.974}, "sites": [["Zn", "4e", 0.2406, 0.2406, 0.2406], ["Te", "3c", 0, 0.5, 0.5], ["Se", "1a", 0, 0, 0]], "relaxed_in": "r²SCAN+rVV10", "starting_structure": "an ordered model of a disordered alloy, made by putting other elements into a structure from the Materials Project or the Crystallography Open Database and relaxing it with the learned potential PET-OMat"}, "ground_state": {"method": "r²SCAN+rVV10", "program": "our DFT code", "energy_above_hull_meV_per_atom": 18, "magnetic_order": "none"}, "notes_on_the_results": {"notes": ["VASP then ran HSE06 on three of the defect's structures and on the perfect cell, with the atoms held. Those are the states that were stable in r²SCAN or might become so, and the hybrid hasn't tested any other charge. The valence-band top is the perfect cell's highest level, moved by r²SCAN's step from its k-point to the true top, and the gap of 2.1 eV is HSE06's by our DFT code. These values leave out spin–orbit coupling, which narrows the ground state's gap by 0.24 eV.", "The study in r²SCAN has these doubts. A separate search, for the crystal's doping limits, found this defect lower, with a formation energy at the valence-band top of 4.17 eV at a charge of −1, 5.48 eV at −2 and 8.12 eV at −3. So which charges are stable isn't settled, nor is any level or energy that this undercuts. With the Fermi level at the conduction-band bottom, Te on Se's site and a distant vacancy of Te together cost 1.1 eV less, so there this vacancy may turn into such a pair. The hybrid ran only on its structures, so a level beside a charge of −1, −2 and −3 isn't settled here either.", "As the Fermi level rises through the gap, the defect's charge seems to go from +2 to 0. (+2/0) lies 1.10 eV above the valence-band top and 0.98 eV below the conduction-band bottom. It takes more than one electron at once (negative U), and there the charge +1 lies 0.51 eV higher. No negative state was found to be stable in the gap.", "Counting from the valence-band top, the study from r²SCAN+rVV10's energies, in the same gap, has (+2/0) at 0.97 eV.", "At a charge of +2, its 4 nearest Zn (at first 2.49 Å away) move about 0.8 Å outwards. At a charge of 0, its 4 nearest Zn (at first 2.49 Å away) move by up to 0.7 Å outwards and 0.7 Å inwards.", "No run was made at a negative charge, since the search stops where PBEsol shows no level of the defect's own for more electrons, so such a state isn't ruled out."]}, "run_times": {"this_property": ["Our DFT code, r²SCAN single point, 2 runs (8 atoms): 5 s (54 k-points) and 8 s (256 k-points) on 4 vCPUs (AMD EPYC 9R45).", "Our DFT code, r²SCAN single point with band energies, 3 runs (8 atoms): from 6 s (5×5×5 k-mesh, bands at 4 k-points) to 14 s (54 k-points, bands at 19 k-points) on 4 vCPUs, summing to 33 s.", "Our DFT code, HSE06 single point with band energies (8 atoms, 54 k-points, bands at 1 k-point): 15 s on 16 vCPUs (AMD EPYC).", "Our DFT code, r²SCAN DFPT Γ-point phonons, permittivity and Born charges with their ground state (8 atoms, 5×5×5 k-mesh, 5×5×5 k-mesh for the density and further k-points of its own for the field's response): 30 s on 16 vCPUs (AMD EPYC).", "pydefect, finite-size charge corrections, 8 runs: 2 to 3 s each on 4 vCPUs (Intel Xeon), summing to 17 s.", "Its runs, timed or not, include those on the perfect crystal, and the semilocal search for the defect's structures."]}}